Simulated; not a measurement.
{"formula": "Ba3La7Cr7Ti3O30", "space_group": "P1", "property": "band gap and magnetic moments under pressure", "method": {"name": "r²SCAN+U (U = 1 eV on Cr and 1.4 eV on Ti), from cells of slightly less and more volume with the shape and atoms relaxed, at 0 K", "program": "dft", "known_error": "In our tests of r²SCAN on nine mostly stiff crystals without moments, the gap's dE/d ln V was on average 1.0 eV from the measured one and its dE/dP 7 meV per GPa, though a soft crystal's error per GPa can be many times that, and those tests say nothing of a magnet's slopes."}, "notes": ["The remaining notes are on the crystal's structure and ground state.", "In our tests on oxides, the gap in r²SCAN with a U missed measured ones by 0.5 eV on average, and was about as often too wide as too narrow.", "r²SCAN+U can choose the wrong magnetic order, or give one to a crystal that really has none."], "caution": "The crystal's structure or ground state is in some doubt; see the notes after the results.", "values": {"gap_slope_with_pressure_meV_per_GPa": -10.3, "gap_slope_with_log_volume_eV": 1.92, "least_direct_gap_slope_with_log_volume_eV": null, "log_moment_slope_with_log_volume": 0.22, "hydrostatic_bulk_modulus_GPa": 186}, "structure": {"cell": {"a": 5.586, "b": 7.822, "c": 14.61, "alpha": 105.46, "beta": 101.07, "gamma": 90}, "sites": [["Ba", "1a", 0, 0, 0], ["Ba", "1a", -0.0004, 0.5037, 0.9982], ["Ba", "1a", 0.3908, 0.4011, 0.7917], ["La", "1a", 0.2073, 0.7012, 0.3992], ["La", "1a", 0.1917, 0.199, 0.3948], ["La", "1a", 0.3932, 0.895, 0.7951], ["La", "1a", 0.5975, 0.0991, 0.2], ["La", "1a", 0.6023, 0.6045, 0.2025], ["La", "1a", 0.7961, 0.7981, 0.5982], ["La", "1a", 0.7993, 0.3007, 0.5902], ["Cr", "1a", 0.0981, 0.3528, 0.2003], ["Cr", "1a", 0.0984, 0.851, 0.2004], ["Cr", "1a", 0.2958, 0.0477, 0.5939], ["Cr", "1a", 0.2961, 0.5496, 0.5943], ["Cr", "1a", 0.6991, 0.4504, 0.3966], ["Cr", "1a", 0.6996, 0.9501, 0.3977], ["Cr", "1a", 0.8933, 0.6508, 0.794], ["Ti", "1a", 0.4983, 0.7506, 0.9973], ["Ti", "1a", 0.5006, 0.2524, 0.0007], ["Ti", "1a", 0.8939, 0.15, 0.7938], ["O", "1a", 0.0075, 0.4589, 0.4902], ["O", "1a", 0.0669, 0.575, 0.6852], ["O", "1a", 0.0393, 0.6051, 0.2069], ["O", "1a", 0.0719, 0.1139, 0.6879], ["O", "1a", 0.1641, 0.1046, 0.2055], ["O", "1a", 0.1979, 0.2014, 0.8944], ["O", "1a", 0.205, 0.698, 0.8951], ["O", "1a", 0.229, 0.7977, 0.5917], ["O", "1a", 0.3142, 0.7831, 0.1033], ["O", "1a", 0.3652, 0.2968, 0.5908], ["O", "1a", 0.3154, 0.3239, 0.1034], ["O", "1a", 0.3921, 0.4392, 0.3017], ["O", "1a", 0.3963, 0.8657, 0.3006], ["O", "1a", 0.5083, -0.0376, 0.4996], ["O", "1a", 0.4787, 1.0044, 1.003], ["O", "1a", 0.5202, 0.5004, -0.0012], ["O", "1a", 0.5137, 0.5391, 0.5007], ["O", "1a", 0.585, 0.6404, 0.699], ["O", "1a", 0.5888, 0.0623, 0.6985], ["O", "1a", 0.6289, 0.2008, 0.3983], ["O", "1a", 0.6874, 0.1761, 0.8936], ["O", "1a", 0.689, 0.7218, 0.8961], ["O", "1a", 0.7694, 0.6988, 0.3943], ["O", "1a", 0.7886, 0.8178, 0.1019], ["O", "1a", 0.7912, 0.2869, 0.0996], ["O", "1a", 0.8844, 0.3596, 0.2936], ["O", "1a", 0.8654, 0.3921, 0.7901], ["O", "1a", 0.9427, 0.8969, 0.7884], ["O", "1a", 0.89, 0.9379, 0.2961], ["O", "1a", 1.0041, 0.0377, 0.4927]], "relaxed_in": "r²SCAN+U (U = 1 eV on Cr and 1.4 eV on Ti)", "starting_structure": "a calculated one from the Materials Project"}, "ground_state": {"method": "r²SCAN+U", "program": "dft", "energy_above_hull_meV_per_atom": 8, "band_gap_eV": 2.19, "magnetic_order": "ferrimagnetic", "kind_of_order_is_decided_in_this_method": false}, "notes_on_the_results": {"notes": ["With 2% less and more volume (steps of 0.02 in ln V), and the shape and atoms relaxed, in the same magnetic order, the pressure changes by +3.88 and −3.54 GPa, which is a bulk modulus of 186 GPa. Each 1% of volume changes a by 0.29%, b by 0.36% and c by 0.34%, and the angles too.", "The r²SCAN+U gap changes by −38 meV when squeezed and by +39 meV when stretched, so dE/d ln V is 1.92 eV and dE/dP is −10.3 meV per GPa.", "The least direct gap is given no slope, since the cell folds the bands of a smaller one.", "The integral of the spin density's size, which is 0.42 μB per atom, changes by −0.45% when squeezed and by +0.45% when stretched, so d ln m/d ln V is 0.22. The net moment doesn't change.", "The remaining notes are on the crystal's structure and ground state.", "The crystal's relaxation moved far from the starting structure.", "The magnetic order is undecided, since the lowest states are too close to rank with confidence."]}, "run_times": {"this_property": ["r²SCAN+U relaxation in a fixed cell, 9 runs (50 atoms, 80 k-points, spin-polarised): from 7.6 min (3 steps) to 27 min (7 steps) on 16 vCPUs (Intel Xeon), summing to 2.8 h.", "r²SCAN+U single point with band energies, 3 runs (50 atoms, 80 k-points, bands at 46 k-points, spin-polarised): 3.4 to 8.3 min each on 16 vCPUs (Intel Xeon), summing to 16 min.", "Together these used 48 vCPU-hours."]}}